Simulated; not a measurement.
{"property": "XPS core-level shifts at a defect", "host": "Hf₀.₅Zr₀.₅O₂ in hafnia's polar orthorhombic form, with Hf and Zr in alternate (001) planes", "formula": "HfZrO4", "space_group": "Pc", "defect": "Ta on a site of Hf next to a vacancy of O", "symbol": "Ta_Hf–v_O(-3)", "charge": -3, "series": ["Core-level shifts of Ta in Hf₀.₅Zr₀.₅O₂ in hafnia's polar orthorhombic form, with Hf and Zr in alternate (001) planes", "Core-level shifts of the host's atoms around a guest on a site of Hf next to a vacancy of O in Hf₀.₅Zr₀.₅O₂ in hafnia's polar orthorhombic form, with Hf and Zr in alternate (001) planes"], "method": "Every value is calculated by DFT, and not measured, in the plane-wave PAW program VASP 6.6.1. The cell has 144 sites, on a lattice from r²SCAN in our DFT code, with one mean-value k-point, a cutoff of 410 eV and the PAW files Hf_sv_GW, O, Ta_pv and Zr_sv. The start is the lowest state of this charge in an earlier search of many sites, shapes and spins, in r²SCAN and HSE06. Its relaxation is in the meta-GGA r²SCAN, as a closed shell. That state's bonds, charges and core levels are used to choose at most three atoms, within 5.5 Å of the defect. On that structure, r²SCAN, the screened hybrid HSE06 and the GGA PBEsol give each one's binding energy as the difference of two total energies (ΔSCF), without and with a whole core hole. Its electron leaves the cell, the valence electrons relax, and the atoms and the other core electrons are held. The hole has no spin, and there is no spin–orbit coupling. Such an energy holds a constant of the PAW file, so only its shift is given, from a reference in the same supercell. Our own code aligns each cell with the perfect one by its far atoms' core levels, and takes out the potential of a charged defect's images, as Kumagai and Oba's point charges (Phys. Rev. B 89, 195205) in the crystal's calculated static permittivity. Bader charges are from critic2, with the smooth valence density summed in the whole density's basins, so they can differ from all-electron ones. The warm-ups start from neutral atoms' density, which in a charged cell draws a harmless warning from VASP's mixer (BRMIX).", "definitions": "A positive shift is to a higher binding energy. It's that between two peaks of one sample, with one Fermi level, in the limit of few defects. A defect that moves the Fermi level also moves all the peaks together, which isn't counted. A charged defect's own potential is counted, with no screening by free carriers or by a nearby defect of the other sign. The initial-state part is from the Kohn–Sham core level in the ground state, and the screening part is the rest, which is negative where the electrons screen the hole better than at the reference. The final state is the one that an SCF with a closed shell reached, and there are no satellites, widths or intensities. Few atoms lie beside a dilute defect, so a shift doesn't show that its peak could be seen. A small v is a vacancy.", "lab_check": "This method missed its lab check, whose mark was a mean miss of 25%. On 36 shifts of a host's atom with one or two known bonds changed, r²SCAN's mean miss was 0.63 eV, or 56% of the measured shifts' mean size (59% in HSE06 and 52% in PBEsol). Of the 34 that were measured at 0.3 eV or more, it gave 33 the right sign and 1 almost no shift, but it gave the smaller shift of Si–H in silicon the wrong sign. All are lines of O, C, Si, Ge or As, so no metal's line was checked, and none was measured at a lone defect in a bulk crystal. They are of the same bond at a surface, at an interface or in a film, where its strain, screening and charge differ. Our shift was too large in 13 of the 14 where our defect was charged (mostly O–H), and too small in 15 of the 22 where it was neutral. On 6 shifts between two forms of a guest, mostly in heavily doped or implanted samples, r²SCAN's mean miss was 2.55 eV (89%), with every sign right. Most of that miss is from two shifts in SiO₂ between forms of opposite charge, which it made about 2.5 times too large.", "known_error": "In our tests in r²SCAN, a cell about twice as large moved 35 shifts at 16 charged defects by a mean 0.02 eV (1.5% of their mean size) and at most 0.08, and 12 shifts at 6 neutral ones by a mean 0.04 eV (6%) and at most 0.15, at a deep defect in silicon. A cutoff of 600 eV with harder PAW files for the light elements moved 20 shifts by a mean 0.01 eV (0.7%). Like atoms' core levels in the perfect cells differ by up to 0.04 eV, and mostly by under 0.01, so a shift of under 0.1 eV means little. Searching 61 defects again, with three times the random moves, found a lower state at 7 of their 183 stable charges (4%).", "notes": ["In our test on one pair of gas molecules, the frozen core of this PAW file for Ta made the Ta 4f shift 16% larger than all-electron ΔSCF's in PySCF."], "lines": [{"line": "Ta 4f", "atom": "Ta1", "which": "the defect's own Ta", "neighbours_in_r²SCAN": "5 O at 2.07 to 2.49 Å and 1 Zr at 2.79 Å", "Bader_charge_in_r²SCAN_e": 1.07, "against": "the line of Ta_Hf(+1) in the same crystal", "shift_eV": {"r²SCAN": -4.59, "HSE06": -5.04, "PBEsol": -4.01}, "agreement_between_methods": "The three methods agree on the sign. They span 1.03 eV, or 23% of their mean size.", "parts_in_r²SCAN_eV": {"initial_state": -3.65, "screening": -0.94}, "alignment_and_images_included_in_r²SCAN_eV": -0.58, "reference_sites_in_r²SCAN": [{"neighbours": "7 O at 1.93 to 2.21 Å", "Bader_charge_e": 2.94}]}, {"line": "O 1s", "atom": "O3", "which": "the O whose bonds the defect changes most, or one of several such, which is on or near a site of its own, 2.1 Å from the nearest part of the defect", "neighbours_in_r²SCAN": "1 Ta at 2.07 Å, 1 Zr at 2.08 Å and 1 Hf at 2.11 Å", "Bader_charge_in_r²SCAN_e": -1.31, "against": "the line of O on the same kind of site in the perfect crystal", "shift_eV": {"r²SCAN": -0.6, "HSE06": -0.65, "PBEsol": -0.5}, "shift_from_the_mean_line_of_all_its_sites_eV": {"r²SCAN": -0.82, "HSE06": -0.89, "PBEsol": -0.73}, "agreement_between_methods": "The three methods agree on the sign. They span 0.15 eV, or 26% of their mean size.", "parts_in_r²SCAN_eV": {"initial_state": -0.43, "screening": -0.17}, "alignment_and_images_included_in_r²SCAN_eV": -0.47, "reference_sites_in_r²SCAN": [{"share": 0.25, "neighbours": "2 Hf at 2.12 to 2.24 Å and 2 Zr at 2.15 to 2.26 Å", "Bader_charge_e": -1.34, "shift_from_the_mean_eV": 0.21}, {"share": 0.25, "neighbours": "2 Hf at 2.13 to 2.25 Å and 2 Zr at 2.13 to 2.26 Å", "Bader_charge_e": -1.34, "shift_from_the_mean_eV": 0.23}, {"is_this_atom's": true, "share": 0.25, "neighbours": "2 Hf at 2.04 to 2.13 Å and 1 Zr at 2.17 Å", "Bader_charge_e": -1.32, "shift_from_the_mean_eV": -0.22}, {"share": 0.25, "neighbours": "2 Zr at 2.04 to 2.16 Å and 1 Hf at 2.13 Å", "Bader_charge_e": -1.32, "shift_from_the_mean_eV": -0.22}]}, {"line": "Zr 3d", "atom": "Zr2", "which": "the Zr whose bonds the defect changes most, or one of several such, which is on or near a site of its own, 1.8 Å from the nearest part of the defect", "neighbours_in_r²SCAN": "6 O at 2.20 to 2.48 Å and 1 Ta at 2.79 Å", "Bader_charge_in_r²SCAN_e": 2.04, "against": "the line of Zr in the perfect crystal", "note": "With the hole the far atoms feel only part of the charge that they do of a hole in the perfect crystal (47% in r²SCAN, 45% in HSE06 and 51% in PBEsol). So some charge may have fallen towards that hole, or another final state may lie close by, and this shift is less sure.", "shift_eV": {"r²SCAN": -2.83, "HSE06": -3.03, "PBEsol": -2.54}, "agreement_between_methods": "The three methods agree on the sign. They span 0.49 eV, or 17% of their mean size.", "parts_in_r²SCAN_eV": {"initial_state": -1.65, "screening": -1.18}, "alignment_and_images_included_in_r²SCAN_eV": -0.48, "reference_sites_in_r²SCAN": [{"neighbours": "7 O at 2.04 to 2.26 Å", "Bader_charge_e": 2.67}]}], "structure_in_r²SCAN": {"shape": "One Ta lies 0.77 Å from a 7-fold site of Hf, with 5 O at 2.07 to 2.49 Å and 1 Zr at 2.79 Å. A 3-fold site of O is empty, 1.41 Å from the Ta. The empty site of O is of kind 4 of 4, which has 2 Zr at 2.04 to 2.16 Å and 1 Hf at 2.13 Å in the perfect crystal.", "largest_force_eV_per_Å": 0.03, "triplet_above_the_closed_shell_at_this_structure_and_k_point_eV": 0.63, "nearest_and_most_shifted_atoms": {"columns": "atom, x, y and z (Å from the defect's middle), Bader charge (e), and initial-state shift (eV; Hf 4f, O 1s, Ta 4f and Zr 3d) from its own site in the perfect crystal, or for one of the defect's own atoms from its reference", "rows": ["Ta1 -0.243 -0.240 -0.619 +1.07 -3.65", "Zr2 -0.453 1.793 1.286 +2.04 -1.65", "O3 -1.219 0.903 -2.037 -1.31 -0.43", "Zr4 1.947 -0.708 1.331 +2.21 -1.34", "O5 1.288 0.226 -2.014 -1.32 -0.20", "O6 -1.667 -1.737 0.038 -1.34 -0.33", "O7 0.908 -2.012 -0.001 -1.35 -0.26", "O8 -2.234 0.804 0.443 -1.35 +0.04", "O9 2.913 1.013 0.770 -1.34 -0.29", "O10 1.456 0.288 3.159 -1.34 -0.18", "O11 1.036 3.059 0.109 -1.34 -0.41", "Hf12 2.211 1.772 -1.025 +2.49 -0.60", "O13 -1.181 0.937 3.187 -1.34 -0.41", "O14 -1.967 -1.893 -2.565 -1.29 -0.79", "O15 0.947 -2.340 -2.597 -1.31 -0.99", "O16 0.830 -2.190 2.634 -1.37 -0.36", "O17 0.840 2.947 2.646 -1.35 -0.55", "O18 3.644 3.318 0.103 -1.34 -0.57", "O19 3.387 3.290 -2.424 -1.35 -0.58"]}, "references": {"Ta_Hf(+1)": "One Ta lies on a 7-fold site of Hf, with 7 O at 1.93 to 2.21 Å."}, "primitive_cell_Å": ["0.0000 5.0511 0.0000", "-0.0077 0.0000 5.0781", "5.2654 0.0000 -0.0080"], "supercell_matrix": [[-2, 1, -1], [1, -2, -1], [-1, -2, 1]], "nearest_image_Å": 12.5}, "run_times": ["r²SCAN relaxation in VASP, with core levels and a triplet's single point, 2 runs (143 to 144 atoms): 1,055 to 1,064 s each on 16 vCPUs (AMD EPYC, Intel Xeon).", "r²SCAN relaxation of the perfect cell in VASP, with core levels (144 atoms): 748 s on 16 vCPUs (AMD EPYC).", "r²SCAN single point in VASP, and its Bader charges in critic2, 3 runs (143 to 144 atoms): 243 to 354 s each on 16 vCPUs (AMD EPYC).", "r²SCAN single points without a core hole and with each, in VASP, from a semilocal warm-up, 4 runs (143 to 144 atoms): 470 to 1,140 s each on 16 vCPUs (AMD EPYC, Intel Xeon).", "HSE06 single point without a core hole, in VASP, from a semilocal warm-up, 3 runs (143 to 144 atoms): 1,148 to 1,345 s each on 16 vCPUs (AMD EPYC, Intel Xeon).", "HSE06 single point with a core hole, in VASP, from a semilocal warm-up, 9 runs (143 to 144 atoms): 953 to 1,549 s each on 16 vCPUs (AMD EPYC, Intel Xeon).", "PBEsol single points without a core hole and with each, in VASP, from a semilocal warm-up, 4 runs (143 to 144 atoms): 362 to 907 s each on 16 vCPUs (AMD EPYC, Intel Xeon).", "PBEsol single point without a core hole, in VASP, from a semilocal warm-up (144 atoms): 122 s on 16 vCPUs (AMD EPYC)."]}